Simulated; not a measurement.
{"formula": "Co2Te3", "space_group": "R-3c", "property": "Bader charges", "method": {"name": "r²SCAN, with Bader's analysis of the density", "program": "our DFT code", "known_error": "In our tests on over 100 crystals, our DFT code's and VASP's mean charges of an element differed by 0.01 e in the median, and by about 0.3 e at most, in perchlorates, where our DFT code's match a calculation with all the electrons."}, "notes": ["A Bader charge is not an oxidation state: in a salt it's usually smaller, and in an alloy it also counts how the atoms share the space.", "Our own script averages the atoms' charges, and gives any maximum of the density on a bond between two like atoms of a non-metal or metalloid to those atoms.", "Electrons between the atoms, as in an electride, count as an atom's unless the density has a maximum there.", "The values leave out spin–orbit coupling.", "The remaining notes are on the crystal's structure and ground state.", "r²SCAN can give a metal moments that are too large, or that the real one lacks, and can choose the wrong order.", "r²SCAN puts the magnetic metals Cr, Fe and Co too low in energy beside many of their compounds, so this crystal's energy above the hull may be too high."], "caution": "The crystal's structure or ground state is in some doubt; see the notes after the results.", "values": {"mean_charges_e": {"Co": 0.23, "Te": -0.15}, "mean_basin_volumes_Å3": {"Co": 12.3, "Te": 26.8}}, "structure": {"cell": {"a": 6.751, "c": 15.927}, "sites": [["Co", "12c", 0, 0, 0.162], ["Te", "18e", 0.3247, 0, 0.25]], "relaxed_in": "r²SCAN", "starting_structure": "a calculated one from the Alexandria database"}, "ground_state": {"method": "r²SCAN", "program": "our DFT code", "energy_above_hull_meV_per_atom": 73, "magnetic_order": "ferromagnetic", "kind_of_order_is_decided_in_this_method": false}, "notes_on_the_results": {"notes": ["The remaining notes are on the crystal's structure and ground state.", "The magnetic order is undecided, since the lowest states are too close to rank with confidence."]}, "run_times": {"this_property": ["Our DFT code, r²SCAN single point with Bader charges (10 atoms, 448 k-points, spin-polarised): 35 s on 16 vCPUs (AMD EPYC)."]}}